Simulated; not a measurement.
{"formula": "PdSeO4", "space_group": "C2/c", "property": "point defect", "of": {"defect": "interstitial H"}, "method": {"name": "HSE06 supercell at one k-point, with the atoms held where r²SCAN left them after a search in PBEsol, and corrected for its size", "program": "VASP 6.6.1, with our DFT code for the band gap and the permittivities, and pydefect 0.10.1 for the correction", "known_error": "This sort of defect wasn't checked systematically, but donors' levels deeper than 0.1 eV were 0.3 eV from measured ones on average, and anion vacancies' 0.5 eV."}, "notes": ["Charges from +1 to −1 were calculated, in a supercell of 48 atoms whose images lie 9.9 Å apart. There, at one mean-value k-point, away from Γ, VASP relaxed 13 defect structures with PBEsol, and then, with r²SCAN, the best at each charge that the defect held. A relaxation stops, often at its first step in the second functional, once it is predicted to gain under 4 meV more in the first or 8 meV in the second, and that gain is counted. One that runs out of steps may have up to 50 meV left. The size correction (after Kumagai and Oba) uses a static permittivity of 4.9 to 6.6 by axis.", "Only its likeliest places were calculated, so a lower one may have been missed. Only the nearest neighbours are listed, so longer bonds may be left out.", "In such a compound of Pd, HSE06's gap may be too wide as well as too narrow, and the levels' depths err with it.", "The remaining notes are on the crystal's structure and ground state.", "In our tests on compounds of Rh, Ir, Pd, Pt or Au with oxygen or a halogen, the gap in r²SCAN was typically 30 to 50% narrower than HSE06's, which may itself be too wide."], "caution": "The crystal's structure or ground state is in some doubt; see the notes after the results.", "structure": {"cell": {"a": 7.961, "b": 5.883, "c": 7.925, "beta": 96.81}, "sites": [["Pd", "4c", 0.25, 0.25, 0], ["Se", "4e", 0, 0.0712, 0.25], ["O", "8f", 0.0186, 0.2311, 0.0799], ["O", "8f", 0.1766, 0.0809, 0.7827]], "relaxed_in": "r²SCAN", "starting_structure": "a calculated one from the Materials Project"}, "values": {"host_band_gap_eV": 3.3, "stable_charges": [1, -1], "further_charges_may_be_stable": true, "transition_levels": [{"charges": "+1/-1", "above_valence_band_eV": 1.51, "below_conduction_band_eV": 1.79}]}, "ground_state": {"method": "r²SCAN", "program": "our DFT code", "energy_above_hull_meV_per_atom": 77, "magnetic_order": "none"}, "notes_on_the_results": {"notes": ["VASP then ran HSE06 on four of the defect's structures and on the perfect cell, with the atoms held. Those are the states that were stable in r²SCAN or might become so, and the hybrid hasn't tested any other charge. The valence-band top is the perfect cell's highest level, moved by r²SCAN's step from its k-point to the true top, and the gap of 3.3 eV is HSE06's by our DFT code.", "As the Fermi level rises through the gap, the defect's charge goes from +1 to −1. (+1/−1) lies 1.51 eV above the valence-band top and 1.79 eV below the conduction-band bottom. It takes more than one electron at once, but there the charge 0 lies 0.04 eV higher, so near that a negative U isn't shown.", "Counting from the valence-band top, the study from r²SCAN's energies, in the same gap, has (+1/0) at 1.13 eV; (0/−1) at 1.52 eV.", "At a charge of +1, it has 1 O at 0.99 Å. At a charge of −1, it has 1 O at 0.98 Å, and one O atom has moved 1.2 Å towards it.", "The remaining notes are on the crystal's structure and ground state.", "Learned potentials relaxed some other structures of this formula and put them higher, and DFT didn't calculate them, so one may still be lower."]}, "run_times": {"this_property": ["Our DFT code, r²SCAN single point (12 atoms, 48 k-points): 10 s on 4 vCPUs (Intel Xeon Platinum 8488C).", "Our DFT code, HSE06 single point with band energies (12 atoms, 48 k-points, bands at 6 k-points): 73 s on 16 vCPUs (AMD EPYC).", "Our DFT code, r²SCAN single point with band energies (12 atoms, 108 k-points, bands at 4 k-points): 9 s on 4 vCPUs (AMD EPYC).", "Our DFT code, r²SCAN DFPT Γ-point phonons, permittivity and Born charges with their ground state (12 atoms, 96 k-points, further k-points of its own for the field's response): 41 s on 16 vCPUs (Intel Xeon).", "pydefect, finite-size charge corrections, 18 runs: 2 to 3 s each on 4 vCPUs (AMD EPYC), summing to 49 s.", "Its runs, timed or not, include those on the perfect crystal, and the semilocal search for the defect's structures."]}}